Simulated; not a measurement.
{"formula": "LiFe6Ge4", "space_group": "R-3m", "property": "magnetic moments under pressure", "method": {"name": "r²SCAN, from cells of slightly less and more volume with the shape and atoms relaxed, at 0 K", "program": "dft", "known_error": "In our tests of r²SCAN on three strongly magnetic metals, the net moment's fall with pressure was within 12% of the measured one in two of them, but three times too small in YFe₂, and in 29 crystals whose d ln m/d ln V was 1 or more, another meta-GGA found no magnetic order in half, and typically differed by a factor of two in the rest."}, "notes": ["The remaining notes are on the crystal's structure and ground state.", "r²SCAN can give a metal moments that are too large, or that the real one lacks, and can choose the wrong order."], "structure": {"cell": {"a": 5.043, "c": 19.687}, "sites": [["Li", "3a", 0, 0, 0], ["Fe", "18h", 0.1698, 0.8302, 0.2298], ["Ge", "6c", 0, 0, 0.1269], ["Ge", "6c", 0, 0, 0.3328]], "relaxed_in": "r²SCAN", "starting_structure": "a measured one from the Crystallography Open Database"}, "values": {"log_moment_slope_with_log_volume": 0.85, "hydrostatic_bulk_modulus_GPa": 124}, "ground_state": {"method": "r²SCAN", "program": "dft", "energy_above_hull_meV_per_atom": 0, "magnetic_order": "antiferromagnetic"}, "notes_on_the_results": {"notes": ["With 2% less and more volume (steps of 0.02 in ln V), and the shape and atoms relaxed, in the same magnetic order, the pressure changes by +2.58 and −2.36 GPa, which is a bulk modulus of 124 GPa. Each 1% of volume changes a by 0.32% and c by 0.35%.", "The integral of the spin density's size, which is 1.54 μB per atom, changes by −1.75% when squeezed and by +1.65% when stretched, so d ln m/d ln V is 0.85."]}, "run_times": {"this_property": ["r²SCAN relaxation in a fixed cell, 5 runs (22 atoms, 392 k-points, spin-polarised): from 38 s (1 step) to 6.7 min (3 steps) on 16 vCPUs (AMD EPYC), summing to 10 min."]}}